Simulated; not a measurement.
{"formula": "KBr", "space_group": "Fm-3m", "property": "the optical frequencies, with the atoms that move in each", "method": {"name": "lattice dynamics at Γ, starting from the crystal as relaxed in rev-vdW-DF2", "program": "VASP 6.6.1", "run_in": "rev-vdW-DF2", "as_run": ["VASP calculated the vibrations at Γ from displacements in rev-vdW-DF2, for the relaxed crystal."], "in_general": "The harmonic frequencies at the zone centre of the primitive cell are calculated in the ground state's own method and magnetic order, for a metal or an insulator. They leave out the longitudinal shift, anharmonicity and the rest of the zone, so they can't show that a crystal is stable. Against 15 or more crystals' measurements, r²SCAN's and HSE06's highest frequency was typically 2 or 3% off, more if soft. Our DFT code gives the force constants, or VASP the forces on displaced atoms, from which our own scripts take them. The scripts impose the crystal's symmetry and the acoustic sum rule, and find the modes."}, "notes": ["VASP calculated the vibrations at Γ from displacements in rev-vdW-DF2, for the relaxed crystal."], "values": {"lowest_optical_vibration_at_Γ_in_cm⁻¹": 119, "highest_vibration_at_Γ_without_the_longitudinal_shift_in_cm⁻¹": 119}, "structure": {"cell": {"a": 6.57}, "sites": [["K", "4a", 0, 0, 0], ["Br", "4b", 0.5, 0.5, 0.5]], "relaxed_in": "rev-vdW-DF2", "starting_structure": "a measured one from the Crystallography Open Database"}, "notes_on_the_results": {"notes": ["Optical vibrations at Γ in cm⁻¹: 119 (×3). Its kinetic energy is 67% K and 33% Br. In a polar crystal these are the transverse frequencies.", "Each element's frequency in cm⁻¹, if one of its atoms moved in every primitive cell, all in step, with the other atoms held, as a root mean square over sites and directions: K 97 and Br 68. The root mean square of all the frequencies at Γ, with the three acoustic ones as zero, is 84 cm⁻¹."]}, "run_times": {"this_calculation": ["VASP, rev-vdW-DF2 forces in one displaced cell for Γ phonons, 2 runs (2 atoms, 5×5×5 k-mesh): 18 to 25 s each on 16 vCPUs."]}}